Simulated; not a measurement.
{"formula": "TiV5W6", "space_group": "Immm", "property": "optical response and colour of a metal", "method": {"name": "r²SCAN", "program": "dft", "known_error": "In our tests on 21 metals, its reflectance near 633 nm missed the measured one by 4 percentage points in the median, but by 19 to 28 in copper, TiN and AuAl₂, and in an earlier test by 38 in VN."}, "notes": ["The spectrum is that of independent particles, without local fields or spin–orbit coupling. The free electrons' damping isn't calculated, but taken as 0.1 eV. The transitions between bands are smeared by 0.1 eV, and their lifetimes, which would smooth peaks and dips, are left out.", "A reflectance is a flat surface's at normal incidence, and the colour is that of its mirror reflection in daylight. They and ε are means over polarisations. The film is free-standing and has that mean ε, and the sunlight is AM1.5G. The sphere is far smaller than the wavelength, and a value for a range is a mean over photon energy.", "The lowest plasmon is taken as the first energy at which ε₁ rises through zero with an ε₂ under 2, or under 5 if that zero is sharp. The strongest peak of energy loss can lie far higher. Over 8 eV ε₁ often grazes zero, so the plasmon can be many eV wide, and another zero could have counted. Its energy hasn't been tested against measurement."], "structure": {"cell": {"a": 4.352, "b": 6.17, "c": 13.087}, "sites": [["Ti", "2a", 0, 0, 0], ["V", "2d", 0.5, 0, 0.5], ["V", "4i", 0, 0, 0.3328], ["V", "4j", 0.5, 0, 0.1656], ["W", "4h", 0, 0.2441, 0.5], ["W", "8l", 0, 0.2528, 0.1689]], "relaxed_in": "r²SCAN", "starting_structure": "a calculated one from the Alexandria database"}, "values": {"unscreened_plasma_energy_of_free_electrons_eV": 6.62, "least_unscreened_plasma_energy_over_polarisations_eV": 6.18, "polarisation_of_plasmon_and_onset": "along b", "lowest_plasmon_eV": 16.22, "interband_onset_eV": null, "reflectance_percent": {"450 nm": 54, "550 nm": 56, "633 nm": 56, "650 nm": 56}, "permittivity_at_633_nm": {"ε1": 1.2, "ε2": 24}, "interband_ε2": {"0.5 eV": 55, "0.75 eV": 24, "1 eV": 22, "1.25 eV": 20, "1.5 eV": 21, "2 eV": 24, "3 eV": 21, "5 eV": 23}, "colour_CIELAB": {"L*": 79, "a*": 0, "b*": 2, "C*": 2}, "sunlight_absorbed_by_an_opaque_piece_percent": 35, "daylight_through_a_10_nm_film_percent": 18, "width_of_hyperbolic_range_eV": 0.0, "absorption_of_a_small_sphere_in_water_um2_per_um3": {"400 to 700 nm": 11, "700 to 1350 nm": 5.1}, "mean_interband_ε2_from_800_to_2500_nm": 24}, "ground_state": {"method": "r²SCAN", "program": "dft", "energy_above_hull_meV_per_atom": 44, "magnetic_order": "none"}, "notes_on_the_results": {"notes": ["The free electrons' plasma energy is 6.62 eV (6.3 along a, 7.3 along b and 6.2 along c). The plasmon is given for light polarised along b, where the crystal conducts best. That polarisation's ε₁ first rises through zero at 1.74 eV, but with an ε₂ of 24 that is too damped to count as a plasmon. The lowest zero that is sharp, or has little loss, is the plasmon at 16.22 eV.", "Up to 8 eV, the mean ε₂ of the transitions between bands has a local peak of 25 at 4.9 eV. For light polarised along b, the ε₂ of the transitions between bands is already over 1 at 0.3 eV, the lowest energy that is looked at, so no onset is given. A clear window, in which it stays under 1 just above the plasmon, is looked for only where the plasmon lies under 5 eV.", "Between 0.5 and 5 eV, a small sphere of it in water absorbs with its most prominent peak at 4.44 eV, where its cross-section for each volume is 28 μm² per μm³ and ε is −0.33 + 16i for the polarisation that absorbs most. The sphere's plasmon needs ε₁ near −3.5 and a small ε₂.", "From 3.42 eV to 3.57 eV, ε₁ is negative for one polarisation and positive for another, and that is the widest of several such stretches. But to count as hyperbolic it has to be larger in size than ε₂ in both, and no such range is 0.05 eV wide. Within that stretch it comes nearest at 3.49 eV, where ε is −0.30 + 20i along a, 0.32 + 21i along b and −0.17 + 21i along c."]}, "run_times": {"this_property": ["r²SCAN single point with independent-particle optics (12 atoms, 320 k-points, 160-point k-mesh for the optics, 198 bands, k·p interpolation between the k-points): 5.5 min on 4 vCPUs (AMD EPYC)."]}}